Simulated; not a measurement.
{"formula": "FeScO3", "space_group": "R3c", "property": "magnetic ordering temperature, exchange couplings and magnons", "method": {"name": "r²SCAN linear response, with a classical Monte Carlo", "program": "The DFT code and UppASD 6.0.2"}, "notes": ["The spins are turned slightly, with all the electrons free to relax, and the energy is mapped on E = −Σ J e·e over pairs of unit vectors, so a positive J favours parallel spins.", "The magnons are from linear spin-wave theory without anisotropy.", "The response leaves out the U with which the crystal was relaxed.", "The Curie–Weiss temperature is much rougher than an ordering temperature, and can have the wrong sign where couplings compete.", "A coupling's neighbours are the number of such pairs that an atom of its first site has, on average.", "With the same couplings, quantum spins S would have mean-field and Curie–Weiss temperatures (S + 1)/S times as large as these classical ones.", "The remaining notes are on the crystal's structure and ground state.", "The measured crystal that matches it was made under high pressure, and may be only metastable at normal pressure.", "Another structure of this formula, one from the Materials Project in space group P6_3cm, lies 8 meV per atom below the crystal.", "A real form can lie above another if it is made at high pressure or temperature. DFT can also misrank two forms, as r²SCAN puts rutile above anatase, and hcp Co above bcc.", "In our tests on oxides, the gap in r²SCAN with a U missed measured ones by 0.5 eV on average, and was about as often too wide as too narrow.", "r²SCAN+U can choose the wrong magnetic order, or give one to a crystal that really has none."], "values": {"neel_temperature_K": 597, "mean_field_temperature_K": 806, "curie_weiss_temperature_K": -735, "model_keeps_the_order": true, "magnon_bandwidth_meV": 89, "fastest_magnon_speed_km_per_s": 32, "mean_spins_with_what_they_induce_μB": {"Fe": 4.77}, "chief_couplings": [{"pair": "Fe–Fe", "distance_Å": 3.8, "neighbours": 6, "spins": "opposed", "J_meV": -33.1}, {"pair": "Fe–Fe", "distance_Å": 5.2, "neighbours": 6, "spins": "parallel", "J_meV": 0.36}, {"pair": "Fe–Fe", "distance_Å": 5.53, "neighbours": 6, "spins": "parallel", "J_meV": 0.7}]}, "structure": {"cell": {"a": 5.202, "c": 13.935}, "sites": [["Fe", "6a", 0, 0, 0], ["Sc", "6a", 0, 0, 0.2113], ["O", "18b", 0.0194, 0.3104, 0.1036]], "relaxed_in": "r²SCAN+U (U = 2.5 eV on Fe)", "starting_structure": "a measured one from the Crystallography Open Database"}, "measured": ["The measured magnetic order is antiferromagnetic, in a slightly canted G-type pattern, at 5 K (quoted by Lovesey and Khalyavin, arXiv:1612.07666, 2016).", "The measured Néel temperature is 545 K (quoted by Song and Zhang, Scientific Reports, 2016).", "A real order can be non-collinear, or repeat over a longer distance than any of the few arrangements that are calculated."], "ground_state": {"method": "r²SCAN+U", "program": "dft", "energy_above_hull_meV_per_atom": 31, "magnetic_order": "antiferromagnetic"}, "notes_on_the_results": {"notes": ["In this calculation it is an insulator.", "All of one atom's couplings add up to: Fe +208 meV. In such a sum each counts as positive where it favours this order. The model fades them out between 7 and 14 Å, and each sum is of the faded ones, though the chief couplings are given whole. In the model, parallel spins lie 199 meV per spin above this order, with the structure held.", "In the model this order is stable against every small turn, so no spiral, canting or other order lies lower.", "The response is on a k-mesh of 196 points, with a smearing of 0.05 eV.", "For Cr, Mn, Fe and Ni, r²SCAN's couplings are usually too strong (judging by Alaei et al., arXiv:2504.15764). Classical spins order too low, which partly hides that in the temperature."]}, "run_times": {"this_property": ["r²SCAN single point (10 atoms, 5×5×5 k-mesh, spin-polarised, light settings): 15 s on 4 vCPUs (Intel Xeon).", "r²SCAN single point with exchange couplings (10 atoms, 196 k-points, spin-polarised): 5.8 min on 4 vCPUs (Intel Xeon).", "UppASD, classical Heisenberg Monte Carlo temperature scan with the model's ground state and spin waves (2 spins and 214 couplings per cell, supercells of some thousands of spins): 1.9 min on 2 vCPUs (AMD EPYC).", "Together these used 28 vCPU-minutes."]}}